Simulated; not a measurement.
{"formula": "CsRbTlF3", "space_group": "P2_1/m", "property": "refractive index and optical absorption", "method": {"name": "r²SCAN by independent particles, moved to HSE06's gap, without excitons, local fields, phonons or spin–orbit coupling", "program": "dft", "known_error": "In our tests on 54 crystals with direct gaps over 1.2 eV, it missed the refractive index measured below the gap by 3% on average, while Abbe numbers were about a quarter too high, and absorption near the edge was often only half the measured."}, "notes": ["If p, d or f levels of Tl form a band edge, spin–orbit coupling mixes them, which can brighten a weak or forbidden transition, though not one that parity forbids, and can shrink the spread between polarisations.", "The onsets rest on HSE06's gap, which is too narrow in such halides, and leave out excitons, which lower a real edge and so take back part of that error. In our tests on five, that gap lay from 1.5 eV under the measured edge of absorption to 0.3 above it.", "In our tests on five halides of Tl or Pb, HSE06's gap with the coupling was 0.4 to 1.0 eV narrower than the measured one.", "Coordinates of k are in the reciprocal axes of the conventional cell.", "The remaining notes are on the crystal's structure and ground state.", "Without spin–orbit coupling, the gap in r²SCAN of a halide of Tl or Pb is typically about 10% too narrow."], "caution": "Some of these results are doubtful; see the notes after them.", "values": {"refractive_index_at_long_wavelengths": 1.67, "electronic_permittivity": 2.78, "refractive_index_at_589_nm": 1.7, "refractive_index_at_589_nm_by_polarisation": {"nearly perpendicular to the ab plane": 1.67, "at 9° from a": 1.71, "along b": 1.73}, "birefringence_at_long_wavelengths": 0.046, "birefringence_at_589_nm": 0.059, "abbe_number": 25, "onset_of_direct_absorption_at_1_per_μm_eV": 4.82, "onset_above_band_gap_eV": 0.48, "onset_of_direct_absorption_at_10_per_μm_eV": 4.91, "direct_absorption_at_589_nm_per_μm": 0, "efficiency_of_an_ideal_solar_cell_0.5_μm_thick_by_direct_absorption_percent": 0.0}, "structure": {"cell": {"a": 8.705, "b": 3.907, "c": 9.04, "beta": 105.78}, "sites": [["Cs", "2e", 0.0389, 0.25, 0.2854], ["Rb", "2e", 0.608, 0.25, 0.374], ["Tl", "2e", 0.6738, 0.25, 0.9566], ["F", "2e", 0.1542, 0.25, 0.0035], ["F", "2e", 0.1822, 0.25, 0.6231], ["F", "2e", 0.6488, 0.25, 0.6861]], "relaxed_in": "r²SCAN", "starting_structure": "a calculated one from the Alexandria database"}, "ground_state": {"method": "r²SCAN", "program": "dft", "energy_above_hull_meV_per_atom": 63, "magnetic_order": "none"}, "notes_on_the_results": {"notes": ["Every transition is moved up by 0.65 eV, which makes the least direct gap 4.61 eV, as in HSE06. The band gap in HSE06 is 4.34 eV, and without phonons nothing is absorbed between the two.", "The transition across r²SCAN's least direct gap, at the zone-boundary point k = (0, 0, 0.5), is forbidden or nearly so: its Kane energy 2|p|²/m is under 0.01 eV. The first transition at that point whose mean Kane energy is 1 eV or more lies 0.24 eV higher.", "Some polarisation reaches 1 per μm at 4.76 eV, and at 5.03 eV all of them do, a spread of 0.27 eV. The first polarisation lies at 23° from a and the last nearly perpendicular to the ab plane, 72° apart.", "Up to 12 eV, the mean ε₂, smoothed by 0.1 eV, has 6 peaks, of which the lowest in energy and the most prominent are 3.6 at 5.4 eV, 3.1 at 6.7 eV, 1.5 at 7.3 eV and 1.7 at 10.4 eV.", "Spin–orbit coupling, which is left out, narrows the least direct gap by 0.08 eV, and may move the onsets by as much."]}, "run_times": {"this_property": ["HSE06 single point with band energies (12 atoms, 30 k-points, bands at 9 k-points): 15 s on 16 vCPUs (Intel Xeon).", "r²SCAN single point with independent-particle optics (12 atoms, 60 k-points, 30-point k-mesh for the optics, 107 bands, k·p interpolation between the k-points): 66 s on 4 vCPUs (Intel Xeon).", "r²SCAN single point with independent-particle optics (12 atoms, 60 k-points, 1 k-point for the optics, 28 empty bands): 23 s on 4 vCPUs (Intel Xeon).", "Together these used 9.9 vCPU-minutes."]}}